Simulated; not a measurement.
{"formula": "CdBeTe2", "space_group": "Pmc2_1", "property": "spin–orbit splittings at the band edges", "method": {"name": "r²SCAN with spin–orbit coupling", "program": "dft", "known_error": "In our tests on 11 semiconductors with no atom heavier than tellurium, r²SCAN's split-off energies were typically 5% under the measured ones (in Carrier and Wei, arXiv:cond-mat/0403409), while its gaps are usually too narrow, and its spin splittings have had only one test against measurement (Sakano et al., arXiv:1205.3005)."}, "notes": ["The bands, and so the gap, were made self-consistent with spin–orbit coupling, with no atom moved.", "Coordinates of k are in the reciprocal axes of the conventional cell.", "The remaining notes are on the crystal's structure and ground state.", "The gap in r²SCAN+rVV10 is typically 20 to 30% too narrow, by our tests.", "With spin–orbit coupling a gap in r²SCAN+rVV10 is usually too narrow, so it needn't be nearer the real one than the gap without."], "caution": "Some of these results are doubtful; see the notes after them.", "values": {"r²SCAN_gap_without_the_coupling_eV": 1.92, "r²SCAN_gap_with_the_coupling_eV": 1.73, "valence_top_at": "Γ", "conduction_bottom_at": "zone-boundary point k = (0.5, 0.5, 0)", "valence_spin_splitting_meV": 0, "valence_spin_splitting_coefficient_α_eV_Å": 0.3, "conduction_spin_splitting_meV": 0, "conduction_spin_splitting_coefficient_α_eV_Å": 0.16}, "structure": {"cell": {"a": 4.213, "b": 7.512, "c": 7.067}, "sites": [["Cd", "2a", 0, 0.1721, 0], ["Be", "2b", 0.5, 0.343, 0.4931], ["Te", "2a", 0, 0.1895, 0.3964], ["Te", "2b", 0.5, 0.3661, 0.8405]], "relaxed_in": "r²SCAN+rVV10", "starting_structure": "a calculated one from the Alexandria database"}, "ground_state": {"method": "r²SCAN+rVV10", "program": "dft", "energy_above_hull_meV_per_atom": 40, "magnetic_order": "none"}, "notes_on_the_results": {"notes": ["Without the coupling, the valence edge at Γ has three levels within 416 meV. With it, the second pair of levels there lies 281 meV lower than the first, and the third 630 meV lower. The closest fit to one threefold level has a split-off energy of 403 meV. That doesn't count as a value, since levels so far apart may be unrelated, and fit by chance.", "Without the coupling, the conduction edge isn't a threefold level that lies clear of the other bands, so it gets no split-off energy.", "Spins at the valence edge: the band's two branches lie within 1 meV of each other. Near Γ they part by 2αk, with a linear coefficient α of 0.30 eV Å along [1 0 0], 0.06 along [0 1 0], and next to nothing at right angles to both. The spins keep mostly to one axis, along [0 1 0]. Their component along it makes up 97% of their squared length, with each direction of k weighted by its splitting squared. Rashba's pattern makes up 66% of the spins' squared length, with the same weights.", "Spins at the conduction edge: the band's two branches lie within 1 meV of each other. Near the zone-boundary point k = (0.5, 0.5, 0) they part by 2αk, with a linear coefficient α of 0.16 eV Å along [0 1 0], 0.06 along [1 0 0], and next to nothing at right angles to both. The spins mix Rashba's pattern with Dresselhaus's. Their component along any one axis makes up at most 88% of their squared length, with each direction of k weighted by its splitting squared. Rashba's pattern makes up 83% of the spins' squared length, with the same weights.", "The remaining notes are on the crystal's structure and ground state.", "Another structure of this formula, one built by analogy in space group I-42d, lies 22 meV per atom below the crystal."]}, "run_times": {"this_property": ["r²SCAN single point, 2 runs (8 atoms): 11 s (54 k-points) and 19 s (168 k-points) on 4 vCPUs (AMD EPYC).", "r²SCAN single point with band energies, 3 runs (8 atoms, 54 k-points): from 14 s (bands at 10 k-points) to 27 s (bands at 69 k-points) on 4 vCPUs (AMD EPYC), summing to 56 s.", "r²SCAN+SOC single point with band energies (8 atoms, 54 k-points, with a search for the band edges over many further k-points): 36 s on 16 vCPUs (AMD EPYC).", "Together these used 15 vCPU-minutes."]}}